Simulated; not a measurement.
{"formula": "La5Ge2Bi2", "space_group": "Cmce", "property": "relaxed structure and formation energy", "method": {"name": "r²SCAN+rVV10", "program": "dft", "known_error": "On compounds with a large volume per atom in our tests, it missed measured formation enthalpies by 0.06 eV per atom and volumes by 1.7% on average. Its competing phases and elements may have used any of our builds. Put on one zero, their energies agreed within 0.13 meV per atom in nine of ten, but about one magnetic run in fifty ended in another state."}, "notes": ["A learned potential took the relaxation's first steps, and DFT finished it. No distortion of lower symmetry was looked for, except any that an order of spins or orbitals brings, so the crystal may be unstable against one.", "The values with spin–orbit coupling rest on a further run, with no atom moved and the spins started along c. All the others leave it out.", "The hull is built from a list of measured and predicted phases of these elements, in the same method. Most of those were relaxed by a learned potential and then loosely by DFT, which in a few left the potential's cell as it was.", "Without spin–orbit coupling, which lowers free atoms of Tl, Pb, Bi and Po, the cohesive energy is too high.", "The states at the Fermi level are averaged over about 0.1 eV.", "A label such as La1 counts that element's sites, in the structure's order.", "The formation energy is relative to double hcp La, diamond Ge and rhombohedral Bi.", "Our list of phases has no other structure of this formula, so none was compared."], "caution": "Some of these results are doubtful; see the notes after them.", "structure": {"cell": {"a": 16.165, "b": 8.437, "c": 8.467}, "sites": [["La", "4a", 0, 0, 0], ["La", "16g", 0.1267, 0.1644, 0.3376], ["Ge", "8f", 0, 0.1422, 0.6417], ["Bi", "8d", 0.2049, 0, 0]], "relaxed_in": "r²SCAN+rVV10", "before_relaxation": {"source": "a calculated one from the Alexandria database", "space_group": "Cmce", "cell": {"a": 16.259, "b": 8.455, "c": 8.487}, "sites": [["La", "4a", 0, 0, 0], ["La", "16g", 0.1267, 0.1668, 0.335], ["Ge", "8f", 0, 0.1379, 0.6374], ["Bi", "8d", 0.2059, 0, 0]]}}, "values": {"formation_energy_eV_per_atom": -1.066, "energy_above_hull_meV_per_atom": 31, "cohesive_energy_eV_per_atom": 4.88, "band_gap_eV": 0.0, "states_at_fermi_level_per_eV_per_atom": 0.73, "unenhanced_sommerfeld_coefficient_mJ_per_K2_per_mol_of_atoms": 1.71, "density_g_per_cm3": 7.23, "volume_Å3_per_atom": 32.08, "magnetic_order": "ferromagnetic", "kind_of_order_is_decided_in_this_method": false, "net_moment_μB_per_formula_unit": 0.72, "formation_energy_with_spin_orbit_eV_per_atom": -1.06, "band_gap_with_spin_orbit_eV": 0.0, "states_at_fermi_level_with_spin_orbit_per_eV_per_atom": 0.72, "dimensions_of_bonding": 3, "is_polar": false, "nearest_neighbours_Å": {"La–Ge": 3.1, "La–Bi": 3.31}, "neighbours": {"La1": "4 Ge (2 at 3.25 and 2 at 3.26 Å), 2 Bi at 3.31 Å and 8 La (4 at 3.76 and 4 at 3.78 Å)", "La2": "3 Ge (1 at 3.10 and 2 at 3.30 Å), 3 Bi (1 at 3.35, 1 at 3.39 and 1 at 3.42 Å) and 3 La (1 at 3.76, 1 at 3.78 and 1 at 3.91 Å)", "Ge": "8 La at 3.10 to 3.30 Å", "Bi": "7 La at 3.31 to 3.42 Å"}, "shortest_distances_of_other_pairs_Å": {"Ge–Ge": 3.39}, "lowest_mixture_of_other_formulas": [{"formula": "La4Ge3", "space_group": "I-43d", "share_of_atoms": 0.467, "formation_energy_eV_per_atom": -0.979, "structure_is_by_analogy": true}, {"formula": "LaBi", "space_group": "Fm-3m", "share_of_atoms": 0.356, "formation_energy_eV_per_atom": -1.305, "structure_is_from": "the Materials Project"}, {"formula": "La5GeBi2", "space_group": "Pnma", "share_of_atoms": 0.178, "formation_energy_eV_per_atom": -0.994, "structure_is_by_analogy": true}], "energy_above_that_mixture_meV_per_atom": 31}, "notes_on_the_results": {"notes": ["The relaxed crystal is itself among the listed phases, one from Alexandria.", "The magnetic order is undecided, since the lowest states are too close to rank with confidence. DFT often gives a metal weak moments that the real one lacks, so this one's may not be real."]}, "run_times": {"relaxation_and_ground_state": ["The learned potential PET-MAD, first guess at the structure, which DFT may not use (18 atoms): 21 s on 4 vCPUs (AMD EPYC).", "r²SCAN+rVV10 single point, 9 runs: from 12 s (18 atoms, 90 k-points, light settings) to 3.9 min (18 atoms, 144 k-points, spin-polarised) on 16 vCPUs, summing to 8.3 min.", "r²SCAN+rVV10 single point (18 atoms, 144 k-points): 42 s on 4 vCPUs (AMD EPYC 9R45).", "r²SCAN+rVV10 relaxation (18 atoms, 72 k-points, spin-polarised, 6 steps): 57 s on 16 vCPUs (AMD EPYC).", "r²SCAN+rVV10 single point with band energies (18 atoms, 144 k-points, bands at 84 k-points, spin-polarised): 6 s on one H100 GPU.", "r²SCAN+rVV10 single point with density of states (18 atoms, 36 k-points, 288-point k-mesh for the density of states, spin-polarised): 40 s on 16 vCPUs (AMD EPYC).", "r²SCAN+rVV10+SOC single point with density of states (18 atoms, 36 k-points, 288-point k-mesh for the density of states): 3.4 min on 16 vCPUs (AMD EPYC).", "Together these used 3.6 vCPU-hours and 6 s of an H100."]}}